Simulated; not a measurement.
{"formula": "BaGa2Si2", "space_group": "Cmcm", "property": "optical response and colour of a metal", "method": {"name": "r²SCAN", "program": "dft", "known_error": "In our tests on 21 metals, its reflectance near 633 nm missed the measured one by 4 percentage points in the median, but by 19 to 28 in copper, TiN and AuAl₂, and in an earlier test by 38 in VN."}, "notes": ["The spectrum is that of independent particles, without local fields or spin–orbit coupling. The free electrons' damping isn't calculated, but taken as 0.1 eV. The transitions between bands are smeared by 0.1 eV, and their lifetimes, which would smooth peaks and dips, are left out.", "A reflectance is a flat surface's at normal incidence, and the colour is that of its mirror reflection in daylight. They and ε are means over polarisations. The film is free-standing and has that mean ε, and the sunlight is AM1.5G. The sphere is far smaller than the wavelength, and a value for a range is a mean over photon energy.", "The lowest plasmon is taken as the first energy at which ε₁ rises through zero with an ε₂ under 2, or under 5 if that zero is sharp. The strongest peak of energy loss can lie far higher. Over 8 eV ε₁ often grazes zero, so the plasmon can be many eV wide, and another zero could have counted. Its energy hasn't been tested against measurement."], "values": {"unscreened_plasma_energy_of_free_electrons_eV": 2.17, "least_unscreened_plasma_energy_over_polarisations_eV": 1.79, "polarisation_of_plasmon_and_onset": "along a", "lowest_plasmon_eV": 12.58, "interband_onset_eV": null, "reflectance_percent": {"450 nm": 57, "550 nm": 56, "633 nm": 50, "650 nm": 49}, "permittivity_at_633_nm": {"ε1": 22, "ε2": 19}, "interband_ε2": {"0.5 eV": 20, "0.75 eV": 9.8, "1 eV": 9.9, "1.25 eV": 12, "1.5 eV": 13, "2 eV": 20, "3 eV": 26, "5 eV": 7.6}, "colour_CIELAB": {"L*": 78, "a*": -3, "b*": -2, "C*": 3}, "sunlight_absorbed_by_an_opaque_piece_percent": 51, "daylight_through_a_10_nm_film_percent": 15, "width_of_hyperbolic_range_eV": 0.0, "absorption_of_a_small_sphere_in_water_um2_per_um3": {"400 to 700 nm": 7.4, "700 to 1350 nm": 2.8}, "mean_interband_ε2_from_800_to_2500_nm": 12}, "structure": {"cell": {"a": 4.286, "b": 10.74, "c": 9.963}, "sites": [["Ba", "4c", 0, 0.0855, 0.25], ["Ga", "8f", 0, 0.384, 0.0337], ["Si", "8f", 0, 0.2003, 0.629]], "relaxed_in": "r²SCAN", "starting_structure": "a calculated one from the Alexandria database"}, "ground_state": {"method": "r²SCAN", "program": "dft", "energy_above_hull_meV_per_atom": 10, "magnetic_order": "none"}, "notes_on_the_results": {"notes": ["The free electrons' plasma energy is 2.17 eV (2.5 along a, 2.2 along b and 1.8 along c). The plasmon is given for light polarised along a, where the crystal conducts best. That polarisation's ε₁ first rises through zero at 0.80 eV, but with an ε₂ of 11 that is too damped to count as a plasmon. The lowest zero that is sharp, or has little loss, is the plasmon at 12.58 eV.", "Up to 8 eV, the mean ε₂ of the transitions between bands has a local peak of 30 at 2.3 eV. For light polarised along a, the ε₂ of the transitions between bands is already over 1 at 0.3 eV, the lowest energy that is looked at, so no onset is given. A clear window, in which it stays under 1 just above the plasmon, is looked for only where the plasmon lies under 5 eV.", "At 633 nm, depending on the polarisation, it reflects 48% along a, 51% along b and 50% along c, a contrast of 3 points.", "The absorption of a small sphere of it in water has no strong, clear peak between 0.5 and 5 eV, but rises to 60 μm² per μm³ by 5 eV. The sphere's plasmon needs ε₁ near −3.5 and a small ε₂.", "From 0.37 eV to 0.80 eV, ε₁ is negative for one polarisation and positive for another, and that is the widest of several such stretches. But to count as hyperbolic it has to be larger in size than ε₂ in both, and no such range is 0.05 eV wide. Within that stretch it comes nearest at 0.60 eV, where ε is −13 + 24i along a, 6.0 + 15i along b and 16 + 8.0i along c."]}, "run_times": {"this_property": ["r²SCAN single point with independent-particle optics (10 atoms, 240 k-points, 60-point k-mesh for the optics, 121 bands, k·p interpolation between the k-points): 70 s on 4 vCPUs (AMD EPYC)."]}}